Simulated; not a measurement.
{"series": "Core levels after adsorption of CF on bare silicides and aluminides", "what_changes": "the compound", "about": "These values are gathered from the members' own records, and the series may have further members that aren't given here. A pair of members is compared in the methods that have both. The methods disagree on it if two put it in opposite orders, each by more than any stated margin, and it's otherwise too close to tell if one is within that margin. Signs are counted likewise. A percentage is null where the mean size is within the margin. Agreement between methods doesn't show that they're right.", "quantities": [{"quantity": "C 1s binding energy from the Fermi level, in eV", "methods_and_checks": ["Plane-wave PAW DFT in VASP 6.6.1, as the difference of total energies with and without a core hole, corrected on a surface for the hole's periodic images. Each functional takes the same structure, which r²SCAN+rVV10 in our DFT code relaxed, mostly from a learned potential's proposal. Each element's binding energies are tied to one measured line, so the functionals' agreement on their size shows little, and it's their changes between members that test them. The runs have a frozen core, and on our test molecules r²SCAN's 2p shifts of Al, Si, P and S were on average 6 to 7% larger than all-electron PySCF's, by up to 0.6 eV, and some metals' were off by as large a share or more. A small shift whose initial- and final-state parts nearly cancel can be off by a larger one. A member with unlike atoms of an element gives the sort that its note names. Unless the quantity names an element, that atom can be of another element from one member to the next, as the one that binds comes first. Outside metals each face has its own zero, its vacuum level, so a change of binding energy between faces includes that of their potentials, and spectra wouldn't show it as it stands. Members can differ in their site and coverage, and their own records have the known errors."], "members": [{"member": "bare C54-TiSi₂(001)", "note": "1s of C in CF, bonded to F, and to 2 Si and 2 Ti of the surface; its sort is unchecked against measurements", "r²SCAN": 284.73, "RPBE": 284.74, "PBEsol": 284.95}, {"member": "bare CoSi₂(111), ending in a Si–Co–Si trilayer", "note": "1s of C in CF, bonded to F, and to 3 Si of the surface; its sort is unchecked against measurements", "r²SCAN": 284.58, "RPBE": 284.64, "PBEsol": 284.86}, {"member": "bare NiSi(010), in the setting Pnma, whose b is the shortest axis", "note": "1s of C in CF, bonded to F, and to 2 Si and Ni of the surface; its sort is unchecked against measurements", "r²SCAN": 284.23, "RPBE": 284.3, "PBEsol": 284.52}, {"member": "bare NiAl(110)", "note": "1s of C in CF, bonded to F, and to 2 Ni and 2 Al of the surface; its sort is unchecked against measurements", "r²SCAN": 284.41, "RPBE": 284.49, "PBEsol": 284.72}, {"member": "bare RuAl(110)", "note": "1s of C in CF, bonded to F, and to 2 Ru of the surface; its sort is unchecked against measurements", "r²SCAN": 285.49, "RPBE": 285.48, "PBEsol": 285.67}], "agreement": {"margin": 0.1, "all methods": {"on_each_member's_sign": {"agree": 5, "disagree": 0}, "on_each_pair's_order": {"agree": 9, "disagree": 0, "too_close_to_tell": 1}}, "RPBE against r²SCAN": {"on_each_member's_sign": {"agree": 5, "disagree": 0}, "on_each_pair's_order": {"agree": 9, "disagree": 0, "too_close_to_tell": 1}, "mean_difference": 0.042, "mean_absolute_difference_as_percent_of_the_mean_size": 0.0, "mean_absolute_difference_in_changes_between_members_as_percent_of_their_mean_size": 8.5}, "PBEsol against r²SCAN": {"on_each_member's_sign": {"agree": 5, "disagree": 0}, "on_each_pair's_order": {"agree": 9, "disagree": 0, "too_close_to_tell": 1}, "mean_difference": 0.256, "mean_absolute_difference_as_percent_of_the_mean_size": 0.1, "mean_absolute_difference_in_changes_between_members_as_percent_of_their_mean_size": 11.6}}}, {"quantity": "F 1s binding energy from the Fermi level, in eV", "methods_and_checks": ["Plane-wave PAW DFT in VASP 6.6.1, as the difference of total energies with and without a core hole, corrected on a surface for the hole's periodic images. Each functional takes the same structure, which r²SCAN+rVV10 in our DFT code relaxed, mostly from a learned potential's proposal. Each element's binding energies are tied to one measured line, so the functionals' agreement on their size shows little, and it's their changes between members that test them. The runs have a frozen core, and on our test molecules r²SCAN's 2p shifts of Al, Si, P and S were on average 6 to 7% larger than all-electron PySCF's, by up to 0.6 eV, and some metals' were off by as large a share or more. A small shift whose initial- and final-state parts nearly cancel can be off by a larger one. A member with unlike atoms of an element gives the sort that its note names. Unless the quantity names an element, that atom can be of another element from one member to the next, as the one that binds comes first. Outside metals each face has its own zero, its vacuum level, so a change of binding energy between faces includes that of their potentials, and spectra wouldn't show it as it stands. Members can differ in their site and coverage, and their own records have the known errors."], "members": [{"member": "bare C54-TiSi₂(001)", "note": "1s of F in CF, bonded to C; its sort is unchecked against measurements", "r²SCAN": 685.48, "RPBE": 685.45, "PBEsol": 685.51}, {"member": "bare CoSi₂(111), ending in a Si–Co–Si trilayer", "note": "1s of F in CF, bonded to C; its sort is unchecked against measurements", "r²SCAN": 684.8, "RPBE": 684.88, "PBEsol": 684.97}, {"member": "bare NiSi(010), in the setting Pnma, whose b is the shortest axis", "note": "1s of F in CF, bonded to C; its sort is unchecked against measurements", "r²SCAN": 684.98, "RPBE": 685.05, "PBEsol": 685.12}, {"member": "bare NiAl(110)", "note": "1s of F in CF, bonded to C; its sort is unchecked against measurements", "r²SCAN": 684.84, "RPBE": 684.9, "PBEsol": 684.98}, {"member": "bare RuAl(110)", "note": "1s of F in CF, bonded to C; its sort is unchecked against measurements", "r²SCAN": 685.98, "RPBE": 685.98, "PBEsol": 686.03}], "agreement": {"margin": 0.1, "all methods": {"on_each_member's_sign": {"agree": 5, "disagree": 0}, "on_each_pair's_order": {"agree": 9, "disagree": 0, "too_close_to_tell": 1}}, "RPBE against r²SCAN": {"on_each_member's_sign": {"agree": 5, "disagree": 0}, "on_each_pair's_order": {"agree": 9, "disagree": 0, "too_close_to_tell": 1}, "mean_difference": 0.036, "mean_absolute_difference_as_percent_of_the_mean_size": 0.0, "mean_absolute_difference_in_changes_between_members_as_percent_of_their_mean_size": 9.7}, "PBEsol against r²SCAN": {"on_each_member's_sign": {"agree": 5, "disagree": 0}, "on_each_pair's_order": {"agree": 9, "disagree": 0, "too_close_to_tell": 1}, "mean_difference": 0.106, "mean_absolute_difference_as_percent_of_the_mean_size": 0.0, "mean_absolute_difference_in_changes_between_members_as_percent_of_their_mean_size": 12.3}}}, {"quantity": "shift from the substrate's own line, of a surface atom that the species has changed, in eV", "methods_and_checks": ["Plane-wave PAW DFT in VASP 6.6.1, as the difference of total energies with and without a core hole, corrected on a surface for the hole's periodic images. Each functional takes the same structure, which r²SCAN+rVV10 in our DFT code relaxed, mostly from a learned potential's proposal. Each element's binding energies are tied to one measured line, so the functionals' agreement on their size shows little, and it's their changes between members that test them. The runs have a frozen core, and on our test molecules r²SCAN's 2p shifts of Al, Si, P and S were on average 6 to 7% larger than all-electron PySCF's, by up to 0.6 eV, and some metals' were off by as large a share or more. A small shift whose initial- and final-state parts nearly cancel can be off by a larger one. A member with unlike atoms of an element gives the sort that its note names. Unless the quantity names an element, that atom can be of another element from one member to the next, as the one that binds comes first. Outside metals each face has its own zero, its vacuum level, so a change of binding energy between faces includes that of their potentials, and spectra wouldn't show it as it stands. Members can differ in their site and coverage, and their own records have the known errors."], "members": [{"member": "bare C54-TiSi₂(001)", "note": "2p3/2 of surface Ti bonded to 8 Si, and to C of the species; its sort is unchecked against measurements", "r²SCAN": 0.43, "RPBE": 0.4, "PBEsol": 0.4}, {"member": "bare CoSi₂(111), ending in a Si–Co–Si trilayer", "note": "2p3/2 of surface Si bonded to 2 Co and 2 Si, and to C of the species; its sort is unchecked against measurements", "r²SCAN": -0.42, "RPBE": -0.4, "PBEsol": -0.35}, {"member": "bare NiSi(010), in the setting Pnma, whose b is the shortest axis", "note": "2p3/2 of surface Ni bonded to 4 Si, and to C of the species; its sort is unchecked against measurements", "r²SCAN": -0.68, "RPBE": -0.66, "PBEsol": -0.65}, {"member": "bare NiAl(110)", "note": "2p3/2 of surface Ni bonded to 6 Al and 3 Ni, and to C of the species; its sort is unchecked against measurements", "r²SCAN": -0.02, "RPBE": -0.03, "PBEsol": -0.04}, {"member": "bare RuAl(110)", "note": "3d5/2 of surface Ru bonded to 6 Al and 4 Ru, and to C of the species; its sort is unchecked against measurements", "r²SCAN": 0.46, "RPBE": 0.42, "PBEsol": 0.41}], "agreement": {"margin": 0.1, "all methods": {"on_each_member's_sign": {"agree": 4, "disagree": 0, "too_close_to_tell": 1}, "on_each_pair's_order": {"agree": 9, "disagree": 0, "too_close_to_tell": 1}}, "RPBE against r²SCAN": {"on_each_member's_sign": {"agree": 4, "disagree": 0, "too_close_to_tell": 1}, "on_each_pair's_order": {"agree": 9, "disagree": 0, "too_close_to_tell": 1}, "mean_difference": -0.008, "mean_absolute_difference_as_percent_of_the_mean_size": 6.0, "mean_absolute_difference_in_changes_between_members_as_percent_of_their_mean_size": 5.4}, "PBEsol against r²SCAN": {"on_each_member's_sign": {"agree": 4, "disagree": 0, "too_close_to_tell": 1}, "on_each_pair's_order": {"agree": 9, "disagree": 0, "too_close_to_tell": 1}, "mean_difference": 0.0, "mean_absolute_difference_as_percent_of_the_mean_size": 10.0, "mean_absolute_difference_in_changes_between_members_as_percent_of_their_mean_size": 9.6}}}]}